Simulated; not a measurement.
{"formula": "CrTi2Se4", "space_group": "C2/m", "property": "Bader charges", "method": {"name": "r²SCAN, with Bader's analysis of the density", "program": "our DFT code", "known_error": "In our tests on over 100 crystals, our DFT code's and VASP's mean charges of an element differed by 0.01 e in the median, and by about 0.3 e at most, in perchlorates, where our DFT code's match a calculation with all the electrons."}, "notes": ["A Bader charge is not an oxidation state: in a salt it's usually smaller, and in an alloy it also counts how the atoms share the space.", "Our own script averages the atoms' charges, and gives any maximum of the density on a bond between two like atoms of a non-metal or metalloid to those atoms.", "Electrons between the atoms, as in an electride, count as an atom's unless the density has a maximum there.", "The remaining notes are on the crystal's structure and ground state.", "Without a U, r²SCAN can turn an insulating sulfide or selenide with moments into a metal, as r²SCAN did GaV₄S₈ in our tests, though most such metals had no gap in HSE06 either.", "r²SCAN can give a metal moments that are too large, or that the real one lacks, and can choose the wrong order."], "structure": {"cell": {"a": 13.482, "b": 3.613, "c": 6.483, "beta": 115.59}, "sites": [["Cr", "2a", 0, 0, 0], ["Ti", "4i", 0.259, 0, 0.2977], ["Se", "4i", 0.1144, 0, 0.4526], ["Se", "4i", 0.3643, 0, 0.0195]], "relaxed_in": "r²SCAN", "starting_structure": "a calculated one from the Materials Project"}, "values": {"mean_charges_e": {"Cr": 1.15, "Ti": 1.55, "Se": -1.06}, "mean_basin_volumes_Å3": {"Cr": 11.7, "Ti": 10.5, "Se": 27.4}}, "ground_state": {"method": "r²SCAN", "program": "our DFT code", "energy_above_hull_meV_per_atom": 0, "magnetic_order": "ferromagnetic"}, "run_times": {"this_property": ["Our DFT code, r²SCAN single point with Bader charges (7 atoms, 648 k-points, spin-polarised): 40 s on 16 vCPUs (AMD EPYC)."]}}